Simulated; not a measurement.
{"formula": "La2MgPt3Si4", "space_group": "P-4m2", "property": "orbital make-up of the electronic states", "method": {"name": "r²SCAN, with Löwdin's projections of the states", "program": "our DFT code", "known_error": "In our tests on 61 crystals, our DFT code and VASP agreed within 0.05 eV on a centre and 1 point on a share nine times in ten, but another choice of orbitals often changes a share by 10 to 60% of itself, and typically moves a centre by 0.1 eV, or by 0.3 for an early metal's d and 0.7 for a metal's p."}, "notes": ["Our DFT code projects the states on free atoms' orbitals, made orthogonal by Löwdin's method, and our own script averages over energy, so counts and shares are approximate.", "A shell's centre is the mean energy of the middle 80% of its filled states, over all its element's atoms, and its marks are the means around their 10% and 90% points. Its count includes its share of the bonds, so a formally empty shell has one too.", "Energies are from the Fermi level, and states are counted down to −12 eV, or −17 for La 5d and Si 3p. A shell may have gaps between its marks, so its centre is a mean and needn't be a level. Weight in a distant band can pull a mark far out, and the centre too.", "Densities of states are of both spins, and are converged to about 5%, except beside narrow peaks and in dips. Those at the Fermi level are averaged over about 0.1 eV, so beside a steep edge they take in its tail.", "The rest of the states lies in shells that aren't named, such as most elements' outer s, or in no orbital, as between the atoms. Most metals' empty p shells aren't projected on, so their neighbours' counts and shares take in part of that weight.", "The d shell of La is wide enough to take in part of the neighbours' states, so its weight in the filled states and at the Fermi level can be too high.", "The f shell of La is empty in the free atom, so its count is mixed in from other states, and its weight in the filled states and at the Fermi level depends much on the projection.", "These states are calculated without spin–orbit coupling, which would split Pt 5d."], "values": {"filled_shells": {"La 5d": {"electrons_per_atom": 2.3, "centre_eV": -2.76, "lower_mark_eV": -7.9, "upper_mark_eV": -0.4}, "La 4f": {"electrons_per_atom": 0.2, "centre_eV": -1.97, "lower_mark_eV": -5.7, "upper_mark_eV": -0.2}, "Pt 5d": {"electrons_per_atom": 8.9, "centre_eV": -4.14, "lower_mark_eV": -6.2, "upper_mark_eV": -2.0}, "Si 3p": {"electrons_per_atom": 3.0, "centre_eV": -3.4, "lower_mark_eV": -7.1, "upper_mark_eV": -0.7}}, "states_at_the_fermi_level_per_eV_per_atom": 0.33, "mean_states_per_eV_per_atom_in_ranges_from_the_fermi_level": {"−1.5 to 0 eV": 0.54, "−0.3 to 0 eV": 0.38, "0 to 0.3 eV": 0.31, "0 to 1.5 eV": 0.27}, "shares_at_the_fermi_level_percent": {"Si 3p": 36, "La 5d": 27, "Pt 5d": 17, "La 4f": 5, "the rest": 14}, "states_at_the_fermi_level_per_eV_per_atom_of_its_element": {"La 5d": 0.44, "La 4f": 0.085, "Pt 5d": 0.19, "Si 3p": 0.3}}, "structure": {"cell": {"a": 4.277, "c": 10.295}, "sites": [["La", "2g", 0, 0.5, 0.2592], ["Mg", "1a", 0, 0, 0], ["Pt", "1b", 0.5, 0.5, 0], ["Pt", "2g", 0, 0.5, 0.6145], ["Si", "1c", 0.5, 0.5, 0.5], ["Si", "1d", 0, 0, 0.5], ["Si", "2g", 0, 0.5, 0.8544]], "relaxed_in": "r²SCAN", "starting_structure": "a calculated one from the Alexandria database"}, "ground_state": {"method": "r²SCAN", "program": "our DFT code", "energy_above_hull_meV_per_atom": 1, "magnetic_order": "none"}, "notes_on_the_results": {"notes": ["Within 1.5 eV of the Fermi level the density of states, per eV and atom and averaged over about 0.1 eV, is highest (0.72) at −1.40 eV. It stays above half of that from −2.43 to −0.12 eV, which reaches beyond those 1.5 eV. Within 1.5 eV of the Fermi level it is lowest (0.21) at the upper end of that range."]}, "run_times": {"this_property": ["Our DFT code, r²SCAN single point with density of states (10 atoms, 256 k-points, 1,575-point k-mesh for the density of states): 26 s on 16 vCPUs (AMD EPYC)."]}}